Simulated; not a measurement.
{"formula": "In2GeS4", "space_group": "Pnma", "property": "lattice thermal conductivity", "of": {"temperature_K": 600}, "method": {"name": "the phonons' Boltzmann equation with three-phonon, four-phonon and isotope scattering, and wave-like tunnelling between branches, on forces from r²SCAN", "program": "The DFT code, phono3py 4.13 and FourPhonon 1.3, with our own scripts for the force constants", "known_error": "In our test of r²SCAN near 300 K on 7 crystals with such strongly damped phonons, it was typically a factor of 1.4 from the measured value, and mostly too low."}, "notes": ["The crystal is taken as perfectly ordered, and any mixing of its elements on one kind of site, as in a solid solution, would usually lower the conductivity, and greatly if their masses differ widely.", "The conductivity is a mean over directions, for the perfect lattice as it is at 0 K, whether or not that survives to this temperature.", "The force constants were fitted to the forces in 50 randomly displaced supercells, with Born charges found by perturbation theory with r²SCAN.", "The strongest bonds set the cubic forces' share, which says little of a loosely held atom.", "The carriers' medians are weighted by the heat that each mode carries, and that of the free path needn't be the product of the other two. These medians follow whichever modes still carry the heat, so more scattering can raise them.", "The carriers' speed along a direction is only its part that way, and the figures that name no direction are of the mean.", "Branches are counted from the lowest at each wavevector.", "The phonons' mesh has 325 wavevectors, and a listed mode's share of the heat is that of all its equivalent wavevectors together. The modes nearest Γ also stand for the longer waves that the mesh misses, so their shares, and those of the lowest frequencies, depend on the mesh.", "Tunnelling between branches is in the conductivity, and is left out of the shares of the heat and of the medians.", "The grains' walls are taken to scatter every phonon. The values by axis within one grain have the bulk crystal's tunnelling.", "An element's sites are numbered in the order in which the structure lists them.", "Wavevectors q are in the reciprocal axes of the conventional cell."], "caution": "Some of these results are doubtful; see the notes after them.", "values": {"conductivity_W_per_m_K": 1.2, "conductivity_by_axis_W_per_m_K": {"a": 0.64, "b": 1.9, "c": 1.0}, "isotopically_pure_conductivity_W_per_m_K": 1.2, "conductivity_in_100_nm_grains_W_per_m_K": 0.98, "conductivity_by_axis_within_one_100_nm_grain_W_per_m_K": {"a": 0.5, "b": 1.7, "c": 0.77}, "frequency_below_which_heat_is_carried_in_100_nm_grains_cm-1": {"50%": 46, "90%": 105}, "percent_of_heat_by_the_lowest_three_branches_in_100_nm_grains": 44, "lattice_thermal_diffusivity_mm2_per_s": 0.66, "isochoric_heat_capacity_MJ_per_m3_K": 1.79, "heat_carriers": {"median_free_path_nm": 12, "median_speed_km_per_s": 1.8, "median_lifetime_ps": 7.0, "percent_of_heat_capacity_that_carries_half_the_heat": 0.81}, "heat_carriers_along_the_best_direction": {"median_speed_km_per_s": 1.4, "median_lifetime_ps": 3.5, "percent_of_heat_capacity_that_carries_half_the_heat": 2.1}, "heat_carriers_along_the_worst_direction": {"median_speed_km_per_s": 1.4, "median_lifetime_ps": 14, "percent_of_heat_capacity_that_carries_half_the_heat": 0.12}, "frequency_below_which_heat_is_carried_cm-1": {"50%": 36, "90%": 96}, "percent_of_heat_by_frequency_cm-1": {"0 to 20": 19, "20 to 40": 34, "40 to 60": 17, "60 to 80": 10, "80 to 100": 11, "100 to 120": 4, "over 120": 5}, "percent_of_heat_by_branch": {"1": 19, "2": 16, "3": 19, "4": 3, "5": 3, "6": 2, "7 to 84": 38}, "modes_that_carry_the_most_heat": [{"branch": 3, "at": "q = (0, 0, 1/5)", "equivalent_wavevectors": 2, "frequency_cm-1": 22, "speed_km_per_s": 4.1, "lifetime_ps": 40, "percent_of_heat": 4.8}, {"branch": 3, "at": "q = (0, 1/13, 0)", "equivalent_wavevectors": 2, "frequency_cm-1": 31, "speed_km_per_s": 4.3, "lifetime_ps": 16, "percent_of_heat": 2.9}, {"branch": 2, "at": "q = (0, 1/13, 1/5)", "equivalent_wavevectors": 4, "frequency_cm-1": 21, "speed_km_per_s": 2.4, "lifetime_ps": 30, "percent_of_heat": 2.5}, {"branch": 3, "at": "q = (1/5, 1/13, 0)", "equivalent_wavevectors": 4, "frequency_cm-1": 34, "speed_km_per_s": 3.8, "lifetime_ps": 11, "percent_of_heat": 2.4}, {"branch": 2, "at": "q = (1/5, 1/13, 1/5)", "equivalent_wavevectors": 8, "frequency_cm-1": 23, "speed_km_per_s": 2.2, "lifetime_ps": 18, "percent_of_heat": 2.2}, {"branch": 3, "at": "q = (1/5, 0, 1/5)", "equivalent_wavevectors": 4, "frequency_cm-1": 27, "speed_km_per_s": 3.2, "lifetime_ps": 15, "percent_of_heat": 2.0}, {"branch": 1, "at": "q = (0, 0, 1/5)", "equivalent_wavevectors": 2, "frequency_cm-1": 10, "speed_km_per_s": 1.9, "lifetime_ps": 72, "percent_of_heat": 1.9}, {"branch": 1, "at": "q = (1/5, 0, 0)", "equivalent_wavevectors": 2, "frequency_cm-1": 10, "speed_km_per_s": 1.9, "lifetime_ps": 75, "percent_of_heat": 1.9}], "heat_capacity_weighted_anharmonic_linewidth_percent_of_frequency": 5.3, "cubic_forces_at_classical_thermal_displacements_percent_of_harmonic": 26, "four_phonon_percent_of_heat_carrying_phonons_scattering": 11, "tunnelling_percent_of_conductivity": 20}, "structure": {"cell": {"a": 12.707, "b": 3.891, "c": 12.839}, "sites": [["In", "4c", 0.0711, 0.25, 0.0955], ["In", "4c", 0.1247, 0.25, 0.6371], ["Ge", "4c", 0.3189, 0.25, 0.8662], ["S", "4c", 0.0889, 0.25, 0.4478], ["S", "4c", 0.265, 0.25, 0.1877], ["S", "4c", 0.3803, 0.25, 0.4741], ["S", "4c", 0.4673, 0.25, 0.7421]], "relaxed_in": "r²SCAN", "starting_structure": "a guess, made by putting other elements into another crystal's structure, and relaxing or resizing it with learned potentials"}, "ground_state": {"method": "r²SCAN", "program": "dft", "energy_above_hull_meV_per_atom": 43, "magnetic_order": "none"}, "notes_on_the_results": {"notes": ["The conductivity would be 11% higher without four-phonon scattering, and 2% lower in the relaxation-time approximation.", "Our own correction for the longest sound waves, which phono3py's mesh samples poorly, gives 11% of the conductivity.", "Tunnelling isn't calculated again for the mean values without four-phonon scattering, with one isotope of each element and in grains, but is held at 0.24 W/(m K).", "By the fitted force constants, the lowest optical mode at Γ is 37 cm⁻¹, moving the atoms mostly along b, with 66% of its kinetic energy on In (56% on In1), 23% on S (15% on S3) and 11% on Ge; and the lowest mode of the waves that double the cell, at q = (1/2, 0, 0), is 24 cm⁻¹, moving the atoms mostly along c, with 55% of its kinetic energy on In (28% on In2 and 27% on In1), 27% on S and 19% on Ge. Under 40 cm⁻¹ the fit can be off by tens of cm⁻¹, and can hide a weak instability.", "At 600 K its phonons are strongly damped. Heat then also shifts their frequencies, which is left out, and can change the value by a third or more.", "A separate calculation of its harmonic spectrum, by frozen waves, found no imaginary mode at its own wavevectors.", "The remaining notes are on the crystal's structure and ground state.", "At its size, the gap in r²SCAN is typically 20 to 40% too narrow, by our tests, and can be under half the real one."]}, "run_times": {"this_property": ["Drawing of randomly displaced supercells: 2 s on 4 vCPUs (AMD EPYC).", "r²SCAN single point, 54 runs: from 19 s (84 atoms, 5 k-points) to 94 s (140 atoms, 2×2×2 k-mesh) on 16 vCPUs, summing to 40 min.", "r²SCAN DFPT permittivity and Born charges with their ground state (28 atoms, 40 k-points, 176-point k-mesh for the density and further k-points of its own for the field's response): 5.2 min on 16 vCPUs (AMD EPYC).", "phono3py and FourPhonon, phonon Boltzmann transport with three-phonon scattering and randomly sampled four-phonon processes, after a fit of force constants to given forces (28 atoms, 325 three-phonon q-points): 6.8 min on 16 vCPUs (Intel Xeon).", "Together these used 14 vCPU-hours."]}}